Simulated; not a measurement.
{"formula": "C26H26Cd2N4O10", "space_group": "P-1", "property": "band gap under pressure", "method": {"name": "r²SCAN+rVV10, from cells of slightly less and more volume with the shape and atoms relaxed, at 0 K", "program": "dft", "known_error": "In our tests of r²SCAN on nine mostly stiff crystals without moments, the gap's dE/d ln V was on average 1.0 eV from the measured one and its dE/dP 7 meV per GPa, though a soft crystal's error per GPa can be many times that."}, "notes": ["Its molecules, chains or layers are only weakly bound to one another, so the modulus, and any slope per GPa, is rough.", "The remaining notes are on the crystal's structure and ground state.", "The gap in r²SCAN+rVV10 is typically 20 to 30% too narrow, by our tests."], "caution": "Some of these results are doubtful; see the notes after them.", "structure": {"cell": {"a": 8.297, "b": 9.079, "c": 10.054, "alpha": 70.39, "beta": 66.08, "gamma": 79.93}, "sites": [["N", "2i", 0.0456, 0.0111, 0.2219], ["N", "2i", 0.0869, 0.8155, 0.9172], ["H", "2i", 0.0659, 0.1561, 0.4814], ["H", "2i", 0.1272, 0.2463, 0.1197], ["H", "2i", 0.1213, 0.8629, 0.5493], ["H", "2i", 0.1067, 0.186, 0.7132], ["H", "2i", 0.1573, 0.5482, 0.5562], ["H", "2i", 0.2094, 0.8321, 0.2966], ["H", "2i", 0.2572, 0.0253, 0.2743], ["H", "2i", 0.2759, 0.9666, 0.8904], ["H", "2i", 0.4083, 0.901, 0.4535], ["H", "2i", 0.4769, 0.2063, 0.3404], ["H", "2i", 0.4806, 0.6689, 0.0632], ["H", "2i", 0.4952, 0.2224, 0.756], ["H", "2i", 0.4684, 0.3068, 0.1048], ["Cd", "2i", 0.176, 0.5874, 0.0474], ["C", "2i", 0.0408, 0.1605, 0.136], ["C", "2i", 0.0394, 0.923, 0.4829], ["C", "2i", 0.0867, 0.0639, 0.7744], ["C", "2i", 0.1522, 0.9447, 0.315], ["C", "2i", 0.1679, 0.9551, 0.8617], ["C", "2i", 0.2498, 0.459, 0.7997], ["C", "2i", 0.2462, 0.4548, 0.3067], ["C", "2i", 0.2543, 0.4514, 0.5532], ["C", "2i", 0.312, 0.3863, 0.4336], ["C", "2i", 0.3197, 0.3918, 0.6694], ["C", "2i", 0.4332, 0.2584, 0.4326], ["C", "2i", 0.4448, 0.2672, 0.6652], ["C", "2i", 0.4991, 0.1993, 0.548], ["O", "2i", 0.097, 0.5231, 0.8322], ["O", "2i", 0.1693, 0.5879, 0.2909], ["O", "2i", 0.273, 0.3756, 0.2155], ["O", "2i", 0.3458, 0.4505, 0.8734], ["O", "2i", 0.4341, 0.7177, 0.9828]], "relaxed_in": "r²SCAN+rVV10", "starting_structure": "a measured one from the Crystallography Open Database"}, "values": {"gap_slope_with_pressure_meV_per_GPa": null, "gap_slope_with_log_volume_eV": null, "least_direct_gap_slope_with_log_volume_eV": null, "hydrostatic_bulk_modulus_GPa": 13.9}, "ground_state": {"method": "r²SCAN+rVV10", "program": "dft", "energy_above_hull_meV_per_atom": 151, "band_gap_eV": 3.53, "magnetic_order": "none"}, "notes_on_the_results": {"notes": ["With 2% less and more volume (steps of 0.02 in ln V), and the shape and atoms relaxed, the pressure changes by +0.30 and −0.25 GPa, which is a bulk modulus of 13.9 GPa. Each 1% of volume changes a by 0.29%, b by 0.51% and c by 0.13%, and the angles too.", "The r²SCAN+rVV10 gap changes by −32 meV when squeezed and by +15 meV when stretched. Those make no single slope. The squeezed side alone gives a dE/d ln V of 1.61 eV and the stretched side 0.73, and neither counts as a result.", "The least direct gap changes by −25 meV when squeezed and by +17 meV when stretched. Those make no single slope. The squeezed side alone gives a dE/d ln V of 1.27 eV and the stretched side 0.85, and neither counts as a result.", "The remaining notes are on the crystal's structure and ground state.", "Its volume ends 6% smaller than in the measured structure from which it began. The calculation leaves out thermal and zero-point expansion."]}, "run_times": {"this_property": ["r²SCAN+rVV10 relaxation in a fixed cell, 11 runs (68 atoms, 72 k-points): from 37 s (1 step) to 2.8 min (9 steps) on 16 vCPUs (AMD EPYC), summing to 18 min.", "r²SCAN+rVV10 single point with band energies, 3 runs (68 atoms, 18 k-points, bands at 68 k-points): 27 to 36 s each on 16 vCPUs (AMD EPYC), summing to 91 s.", "Together these used 5.1 vCPU-hours."]}}